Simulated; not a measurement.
{"material": "Au(111) on Ga₂O₃(010) (β-gallia structure)", "family": "metal films on oxides and halides", "design": {"metal": "Au(111)", "substrate": "Ga2O3(010)"}, "interface": "Au(111) on Ga₂O₃(010) (β-gallia structure)", "metal_structure": "fcc", "model": "A clean film on a clean face, at 0 K. It is strained to a common cell with at least six of its atoms to a layer, and never to a smaller one or a multiple of that, even where the two lattices match, so it usually meets the face at many different sites. The work of adhesion is the work to part them, or twice the metal's surface energy if that is less. The contact angle follows from it by the Young–Dupré equation.", "method": "r²SCAN+rVV10 with PAW at 450 eV, in the DFT code. The learned potential PET-MAD searched for the face's reconstruction and the film's placing, and DFT relaxed the lowest that it found, with the ceramic's lower half held and the film's outer layers rigid. There is no dipole correction. Each material's crystal and surface energy, and an insulator's band edges, were calculated once beforehand, and aren't among this design's timed runs.", "check_against_measurements": {"summary": "The work of adhesion was compared with published wetting, mostly read at second hand (Harding 1970, Ogino 1973, Li 1992, Gladkikh 2015, and others). Nearly all is of liquid drops, whose works were divided by 0.78, the median ratio of the liquids' measured tensions to the calculated surface energies. On 46 pairs, changes were 0.73 J/m² off, against 0.84 for predicting none, but changes of substrate alone were no better than predicting none, and Fe, Co and Ni on silica came out about 1 J/m² too low. So the least change is supported only for a change of metal. A single contact angle, fitted to all pairs, does better, at 0.60. Pairs that reacted in the laboratory were left out, though some are allowed here, such as Ti on MgO. The angle was not scored, and the height and the barrier are unchecked. Three pairs that were found later, on Y₂O₃ and BaTiO₃, were missed by 0.4 to 0.6 J/m², and leave those figures nearly as they are. Only 16 of the listed crystals were compared, so the rest are unchecked, as are films of Sb, Bi and compounds.", "properties": {"work of adhesion": {"bar": "missed, with an error in a change of 0.73 J/m² where at most 0.45 was allowed, and 73% of signs right where 80% were needed", "least_change_taken_as_resolved": "0.8 J/m²"}}, "failed": {"a work of adhesion's change between two substrates": "an error in a change of 0.68 J/m², against a bar of 0.45 and 0.60 for predicting no change"}}, "work_of_adhesion_J_per_m2": 1.14, "work_to_part_J_per_m2": 1.14, "work_to_part_before_sides_relax_J_per_m2": 1.54, "work_to_part_by_PET_MAD_J_per_m2": 0.64, "given_back_as_sides_relax_J_per_m2": {"film": 0.04, "ceramic": 0.37}, "contact_angle_degrees": 94, "metal_surface_energy_J_per_m2": 1.22, "ceramic_surface_energy_mean_of_both_faces_J_per_m2": 2.01, "first_layer_above_highest_ceramic_atom_angstrom": 2.21, "first_layer_to_nearest_ceramic_atom": {"Au–Ga": {"least_angstrom": 2.48, "mean_angstrom": 2.99, "film_atoms": 18, "film_atoms_near_the_least": 6, "near_means_within_angstrom": 0.35}, "Au–O": {"least_angstrom": 2.31, "mean_angstrom": 2.74, "film_atoms": 18, "film_atoms_near_the_least": 10, "near_means_within_angstrom": 0.35}}, "in_the_top_angstrom_of_a_cell_of_the_bare_face": "6 O and 4 Ga", "area_angstrom2": 137.4, "film_principal_strains": [0.0649, -0.0153], "angle_as_laid_between_film_shortest_in_plane_bond_and_face_shortest_repeat_degrees": 0.0, "k_mesh": [4, 1, 1], "electron_barrier_with_HSE06_edges_eV": 1.78, "ceramic_HSE06_gap_on_its_mesh_eV": 4.26, "barrier_range_over_the_middle_atoms_eV": 0.83, "barrier_definition": "The bulk's HSE06 conduction edge, lined up on the electrostatic potential at the slab's middle atoms, less the slab's r²SCAN+rVV10 Fermi level. The range is the span of those atoms' line-ups. That span is between single sites of a thin, relaxed slab, and isn't the mean's error. In 173 test designs the innermost atoms alone moved the mean by at most about 0.25 eV.", "bulk_HSE06_and_r2SCAN_edges_seconds_on_16_CPUs": 66, "crystals": ["Ga₂O₃ is indexed in C2/m, with a = 12.210 Å, b = 3.032 Å, c = 5.794 Å, β = 103.8°, as DFT relaxed it."], "structure_relaxed_by_PET_MAD": {"cell_angstrom": [[-1.368, 5.63, 0.0], [-23.037, -5.63, 0.0], [0.0, 0.0, 28.079]], "elements": ["Ga", "Ga", "Ga", "Ga", "Ga", "Ga", "Ga", "Ga", "O", "O", "O", "O", "O", "O", "O", "O", "O", "O", "O", "O", "Ga", "Ga", "Ga", "Ga", "Ga", "Ga", "Ga", "Ga", "O", "O", "O", "O", "O", "O", "O", "O", "O", "O", "O", "O", "Ga", "Ga", "Ga", "Ga", "Ga", "Ga", "Ga", "Ga", "O", "O", "O", "O", "O", "O", "O", "O", "O", "O", "O", "O", "Ga", "Ga", "Ga", "Ga", "Ga", "Ga", "Ga", "Ga", "O", "O", "O", "O", "O", "O", "O", "O", "O", "O", "O", "O", "Ga", "Ga", "Ga", "Ga", "Ga", "Ga", "Ga", "Ga", "O", "O", "O", "O", "O", "O", "O", "O", "O", "O", "O", "O", "Ga", "Ga", "Ga", "Ga", "Ga", "Ga", "Ga", "Ga", "O", "O", "O", "O", "O", "O", "O", "O", "O", "O", "O", "O", "Au", "Au", "Au", "Au", "Au", "Au", "Au", "Au", "Au", "Au", "Au", "Au", "Au", "Au", "Au", "Au", "Au", "Au", "Au", "Au", "Au", "Au", "Au", "Au", "Au", "Au", "Au", "Au", "Au", "Au", "Au", "Au", "Au", "Au", "Au", "Au", "Au", "Au", "Au", "Au", "Au", "Au", "Au", "Au", "Au", "Au", "Au", "Au", "Au", "Au", "Au", "Au", "Au", "Au", "Au", "Au", "Au", "Au", "Au", "Au", "Au", "Au", "Au", "Au", "Au", "Au", "Au", "Au", "Au", "Au", "Au", "Au"], "positions_angstrom": [[-5.7, 4.509, 5.843], [-16.534, -1.121, 5.843], [-7.867, 1.117, 5.842], [-18.702, -4.513, 5.842], [-2.08, 0.945, 5.85], [-14.282, 0.945, 5.85], [-10.122, -0.947, 5.85], [-22.324, -0.947, 5.85], [-4.823, 3.044, 5.566], [-15.657, -2.587, 5.566], [-8.747, 2.581, 5.566], [-19.581, -3.049, 5.566], [-24.006, -1.414, 5.524], [-11.804, -1.414, 5.524], [-12.6, 1.412, 5.524], [-0.398, 1.412, 5.524], [-8.323, -0.578, 5.501], [-20.525, -0.578, 5.501], [-3.879, 0.574, 5.5], [-16.081, 0.574, 5.5], [-11.604, 1.645, 7.02], [-22.439, -3.985, 7.02], [-1.965, 3.984, 7.02], [-12.8, -1.646, 7.02], [-8.916, 3.665, 7.067], [-19.751, -1.966, 7.067], [-4.653, 1.963, 7.068], [-15.488, -3.667, 7.068], [-10.246, 0.399, 7.186], [-22.448, 0.399, 7.186], [-1.957, -0.401, 7.186], [-14.159, -0.401, 7.186], [-6.508, 1.296, 7.074], [-18.71, 1.296, 7.074], [-5.693, -1.298, 7.073], [-17.896, -1.298, 7.073], [-2.647, 2.23, 7.177], [-14.849, 2.23, 7.177], [-9.554, -2.232, 7.177], [-21.756, -2.232, 7.177], [-4.714, -1.15, 8.649], [-16.916, -1.15, 8.649], [-7.489, 1.15, 8.649], [-19.691, 1.15, 8.649], [-2.152, 0.874, 8.649], [-14.354, 0.874, 8.649], [-10.05, -0.874, 8.649], [-22.253, -0.874, 8.649], [-4.843, 3.133, 8.649], [-15.678, -2.498, 8.649], [-8.727, 2.498, 8.649], [-19.561, -3.133, 8.649], [-1.057, 4.171, 8.649], [-11.892, -1.46, 8.649], [-12.513, 1.46, 8.649], [-23.347, -4.171, 8.649], [-8.061, -0.622, 8.649], [-20.263, -0.622, 8.649], [-4.141, 0.622, 8.649], [-16.343, 0.622, 8.649], [-11.494, 1.671, 10.158], [-22.352, -3.958, 10.179], [-2.051, 3.963, 10.182], [-12.914, -1.667, 10.153], [-8.928, 3.688, 10.124], [-19.783, -1.936, 10.095], [-4.623, 1.938, 10.094], [-15.481, -3.687, 10.124], [-10.273, 0.302, 10.196], [-22.499, 0.304, 10.194], [-1.906, -0.301, 10.192], [-14.135, -0.298, 10.194], [-6.46, 1.352, 10.166], [-18.672, 1.338, 10.169], [-5.738, -1.333, 10.167], [-17.948, -1.347, 10.163], [-2.645, 2.194, 10.191], [-14.879, 2.195, 10.175], [-9.527, -2.19, 10.179], [-21.759, -2.19, 10.188], [-4.784, -1.159, 11.752], [-17.042, -1.177, 11.778], [-7.368, 1.187, 11.78], [-19.623, 1.168, 11.759], [-2.131, 0.827, 11.748], [-14.351, 0.872, 11.726], [-10.064, -0.857, 11.736], [-22.274, -0.815, 11.755], [-4.878, 3.179, 11.572], [-15.765, -2.476, 11.65], [-8.644, 2.489, 11.658], [-19.528, -3.167, 11.581], [-1.059, 4.172, 11.765], [-11.903, -1.479, 11.713], [-12.513, 1.492, 11.714], [-23.349, -4.162, 11.759], [-8.02, -0.551, 11.696], [-20.27, -0.572, 11.645], [-4.138, 0.582, 11.638], [-16.393, 0.563, 11.684], [-11.42, 1.706, 13.171], [-22.319, -3.949, 13.278], [-2.094, 3.967, 13.283], [-13.015, -1.682, 13.153], [-8.889, 3.768, 13.028], [-19.78, -1.922, 12.939], [-4.622, 1.936, 12.93], [-15.523, -3.756, 13.02], [-10.299, 0.302, 13.257], [-22.361, 0.431, 13.23], [-2.051, -0.41, 13.224], [-14.135, -0.28, 13.252], [-6.323, 1.391, 13.298], [-18.677, 1.428, 13.313], [-5.727, -1.427, 13.305], [-18.074, -1.381, 13.303], [-2.794, 2.231, 13.161], [-15.01, 2.229, 13.042], [-9.406, -2.212, 13.047], [-21.622, -2.214, 13.148], [-30.139, 0.624, 15.532], [-24.729, 1.496, 15.532], [-27.886, 2.502, 15.636], [-29.362, -2.147, 15.465], [-19.428, 2.281, 15.491], [-22.256, 3.229, 15.579], [-24.085, -1.378, 15.532], [-27.123, -0.253, 15.425], [-14.227, 3.38, 15.608], [-17.199, 4.222, 15.57], [-18.664, -0.484, 15.532], [-21.668, 0.348, 15.422], [-9.232, 4.283, 15.599], [-12.016, 5.209, 15.49], [-13.723, 0.538, 15.465], [-16.527, 1.453, 15.596], [-8.536, 1.525, 15.582], [-11.532, 2.347, 15.627], [-28.715, -0.556, 17.769], [-23.488, 0.249, 17.853], [-26.457, 1.247, 17.853], [-29.494, 2.24, 17.868], [-18.31, 1.132, 17.896], [-21.214, 2.067, 17.845], [-24.19, 3.079, 17.888], [-25.808, -1.545, 17.888], [-13.177, 2.095, 17.925], [-16.042, 3.062, 17.919], [-18.99, 3.941, 17.881], [-20.568, -0.701, 17.819], [-7.936, 3.122, 17.908], [-10.931, 4.029, 17.906], [-13.781, 4.98, 17.877], [-15.371, 0.226, 17.902], [-8.65, 5.91, 17.915], [-10.192, 1.219, 17.914], [-27.494, -1.871, 20.212], [-22.299, -0.933, 20.212], [-25.238, 0.005, 20.212], [-28.178, 0.944, 20.212], [-17.104, 0.005, 20.212], [-20.043, 0.944, 20.212], [-22.983, 1.882, 20.212], [-25.922, 2.821, 20.212], [-11.908, 0.944, 20.212], [-14.848, 1.882, 20.212], [-17.787, 2.821, 20.212], [-20.727, 3.759, 20.212], [-6.713, 1.882, 20.212], [-9.653, 2.821, 20.212], [-12.592, 3.759, 20.212], [-15.532, 4.697, 20.212], [-7.397, 4.697, 20.212], [-10.337, 5.636, 20.212], [-29.91, 0.631, 22.579], [-24.714, 1.569, 22.579], [-27.654, 2.508, 22.579], [-29.226, -2.184, 22.579], [-19.519, 2.508, 22.579], [-22.459, 3.446, 22.579], [-24.03, -1.246, 22.579], [-26.97, -0.307, 22.579], [-14.324, 3.446, 22.579], [-17.264, 4.385, 22.579], [-18.835, -0.307, 22.579], [-21.775, 0.631, 22.579], [-9.129, 4.385, 22.579], [-12.068, 5.323, 22.579], [-13.64, 0.631, 22.579], [-16.58, 1.569, 22.579], [-8.445, 1.569, 22.579], [-11.384, 2.508, 22.579]]}, "structure_relaxed_by_DFT": {"cell_angstrom": [[-1.368, 5.63, 0.0], [-23.037, -5.63, 0.0], [0.0, 0.0, 28.079]], "elements": ["Ga", "Ga", "Ga", "Ga", "Ga", "Ga", "Ga", "Ga", "O", "O", "O", "O", "O", "O", "O", "O", "O", "O", "O", "O", "Ga", "Ga", "Ga", "Ga", "Ga", "Ga", "Ga", "Ga", "O", "O", "O", "O", "O", "O", "O", "O", "O", "O", "O", "O", "Ga", "Ga", "Ga", "Ga", "Ga", "Ga", "Ga", "Ga", "O", "O", "O", "O", "O", "O", "O", "O", "O", "O", "O", "O", "Ga", "Ga", "Ga", "Ga", "Ga", "Ga", "Ga", "Ga", "O", "O", "O", "O", "O", "O", "O", "O", "O", "O", "O", "O", "Ga", "Ga", "Ga", "Ga", "Ga", "Ga", "Ga", "Ga", "O", "O", "O", "O", "O", "O", "O", "O", "O", "O", "O", "O", "Ga", "Ga", "Ga", "Ga", "Ga", "Ga", "Ga", "Ga", "O", "O", "O", "O", "O", "O", "O", "O", "O", "O", "O", "O", "Au", "Au", "Au", "Au", "Au", "Au", "Au", "Au", "Au", "Au", "Au", "Au", "Au", "Au", "Au", "Au", "Au", "Au", "Au", "Au", "Au", "Au", "Au", "Au", "Au", "Au", "Au", "Au", "Au", "Au", "Au", "Au", "Au", "Au", "Au", "Au", "Au", "Au", "Au", "Au", "Au", "Au", "Au", "Au", "Au", "Au", "Au", "Au", "Au", "Au", "Au", "Au", "Au", "Au", "Au", "Au", "Au", "Au", "Au", "Au", "Au", "Au", "Au", "Au", "Au", "Au", "Au", "Au", "Au", "Au", "Au", "Au"], "positions_angstrom": [[-5.7, 4.509, 5.843], [-16.534, -1.121, 5.843], [-7.867, 1.117, 5.842], [-18.702, -4.513, 5.842], [-2.08, 0.945, 5.85], [-14.282, 0.945, 5.85], [-10.122, -0.947, 5.85], [-22.324, -0.947, 5.85], [-4.823, 3.044, 5.566], [-15.657, -2.587, 5.566], [-8.747, 2.581, 5.566], [-19.581, -3.049, 5.566], [-24.006, -1.414, 5.524], [-11.804, -1.414, 5.524], [-12.6, 1.412, 5.524], [-0.398, 1.412, 5.524], [-8.323, -0.578, 5.501], [-20.525, -0.578, 5.501], [-3.879, 0.574, 5.5], [-16.081, 0.574, 5.5], [-11.604, 1.645, 7.02], [-22.439, -3.985, 7.02], [-1.965, 3.984, 7.02], [-12.8, -1.646, 7.02], [-8.916, 3.665, 7.067], [-19.751, -1.966, 7.067], [-4.653, 1.963, 7.068], [-15.488, -3.667, 7.068], [-10.246, 0.399, 7.186], [-22.448, 0.399, 7.186], [-1.957, -0.401, 7.186], [-14.159, -0.401, 7.186], [-6.508, 1.296, 7.074], [-18.71, 1.296, 7.074], [-5.693, -1.298, 7.073], [-17.896, -1.298, 7.073], [-2.647, 2.23, 7.177], [-14.849, 2.23, 7.177], [-9.554, -2.232, 7.177], [-21.756, -2.232, 7.177], [-4.714, -1.15, 8.649], [-16.916, -1.15, 8.649], [-7.489, 1.15, 8.649], [-19.691, 1.15, 8.649], [-2.152, 0.874, 8.649], [-14.354, 0.874, 8.649], [-10.05, -0.874, 8.649], [-22.253, -0.874, 8.649], [-4.843, 3.133, 8.649], [-15.678, -2.498, 8.649], [-8.727, 2.498, 8.649], [-19.561, -3.133, 8.649], [-1.057, 4.171, 8.649], [-11.892, -1.46, 8.649], [-12.513, 1.46, 8.649], [-23.347, -4.171, 8.649], [-8.061, -0.622, 8.649], [-20.263, -0.622, 8.649], [-4.141, 0.622, 8.649], [-16.343, 0.622, 8.649], [-11.497, 1.669, 10.161], [-22.353, -3.961, 10.182], [-2.052, 3.962, 10.183], [-12.911, -1.664, 10.156], [-8.929, 3.69, 10.128], [-19.788, -1.932, 10.095], [-4.617, 1.935, 10.098], [-15.48, -3.688, 10.127], [-10.279, 0.299, 10.183], [-22.503, 0.301, 10.18], [-1.904, -0.301, 10.182], [-14.131, -0.296, 10.182], [-6.456, 1.351, 10.152], [-18.672, 1.344, 10.158], [-5.735, -1.342, 10.159], [-17.95, -1.347, 10.15], [-2.642, 2.192, 10.167], [-14.872, 2.196, 10.156], [-9.536, -2.192, 10.158], [-21.765, -2.191, 10.166], [-4.784, -1.159, 11.751], [-17.045, -1.163, 11.766], [-7.366, 1.168, 11.765], [-19.626, 1.161, 11.749], [-2.137, 0.82, 11.751], [-14.363, 0.877, 11.721], [-10.053, -0.862, 11.728], [-22.27, -0.82, 11.747], [-4.878, 3.178, 11.564], [-15.764, -2.461, 11.632], [-8.646, 2.465, 11.633], [-19.528, -3.175, 11.559], [-1.054, 4.173, 11.751], [-11.898, -1.472, 11.708], [-12.52, 1.483, 11.707], [-23.356, -4.17, 11.747], [-8.009, -0.576, 11.659], [-20.26, -0.584, 11.613], [-4.144, 0.586, 11.62], [-16.404, 0.583, 11.656], [-11.409, 1.696, 13.152], [-22.308, -3.958, 13.258], [-2.097, 3.956, 13.266], [-13.029, -1.68, 13.134], [-8.894, 3.734, 13.009], [-19.782, -1.935, 12.919], [-4.62, 1.94, 12.925], [-15.527, -3.731, 13.009], [-10.252, 0.321, 13.206], [-22.338, 0.441, 13.178], [-2.066, -0.439, 13.191], [-14.175, -0.302, 13.203], [-6.318, 1.37, 13.268], [-18.675, 1.443, 13.288], [-5.745, -1.442, 13.284], [-18.087, -1.366, 13.273], [-2.782, 2.221, 13.124], [-15.011, 2.231, 13.022], [-9.407, -2.219, 13.025], [-21.62, -2.222, 13.111], [-30.201, 0.588, 15.498], [-24.736, 1.455, 15.494], [-27.964, 2.46, 15.582], [-29.375, -2.174, 15.431], [-19.495, 2.244, 15.442], [-22.302, 3.187, 15.55], [-24.076, -1.423, 15.502], [-27.15, -0.281, 15.395], [-14.275, 3.333, 15.581], [-17.237, 4.174, 15.512], [-18.7, -0.509, 15.492], [-21.669, 0.311, 15.39], [-9.286, 4.266, 15.565], [-12.099, 5.207, 15.433], [-13.716, 0.494, 15.422], [-16.538, 1.42, 15.557], [-8.579, 1.521, 15.519], [-11.559, 2.354, 15.59], [-28.71, -0.55, 17.712], [-23.477, 0.251, 17.762], [-26.458, 1.253, 17.76], [-29.519, 2.233, 17.793], [-18.303, 1.126, 17.802], [-21.195, 2.061, 17.774], [-24.188, 3.072, 17.802], [-25.804, -1.546, 17.78], [-13.186, 2.074, 17.845], [-16.049, 3.051, 17.829], [-18.99, 3.928, 17.792], [-20.562, -0.71, 17.749], [-7.929, 3.12, 17.806], [-10.945, 4.024, 17.822], [-13.782, 4.974, 17.782], [-15.384, 0.202, 17.799], [-8.677, 5.902, 17.818], [-10.195, 1.216, 17.811], [-27.478, -1.861, 20.063], [-22.283, -0.923, 20.063], [-25.222, 0.016, 20.063], [-28.162, 0.954, 20.063], [-17.087, 0.016, 20.063], [-20.027, 0.954, 20.063], [-22.967, 1.892, 20.063], [-25.906, 2.831, 20.063], [-11.892, 0.954, 20.063], [-14.832, 1.892, 20.063], [-17.771, 2.831, 20.063], [-20.711, 3.769, 20.063], [-6.697, 1.892, 20.063], [-9.636, 2.831, 20.063], [-12.576, 3.769, 20.063], [-15.516, 4.708, 20.063], [-7.381, 4.708, 20.063], [-10.32, 5.646, 20.063], [-29.894, 0.641, 22.43], [-24.698, 1.58, 22.43], [-27.638, 2.518, 22.43], [-29.21, -2.174, 22.43], [-19.503, 2.518, 22.43], [-22.443, 3.456, 22.43], [-24.014, -1.236, 22.43], [-26.954, -0.297, 22.43], [-14.308, 3.456, 22.43], [-17.247, 4.395, 22.43], [-18.819, -0.297, 22.43], [-21.759, 0.641, 22.43], [-9.113, 4.395, 22.43], [-12.052, 5.333, 22.43], [-13.624, 0.641, 22.43], [-16.563, 1.58, 22.43], [-8.429, 1.58, 22.43], [-11.368, 2.518, 22.43]]}, "run_times": ["search of a film's placings with PET-MAD (192 atoms): 116 s on 16 vCPUs (AMD EPYC).", "r²SCAN+rVV10 relaxation of a slab, 5 runs (72 to 192 atoms): 147 to 315 s each on 16 vCPUs (AMD EPYC, Intel Xeon).", "r²SCAN+rVV10 levels of a slab (192 atoms): 112 s on 16 vCPUs (AMD EPYC)."]}